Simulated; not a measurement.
{"material": "amorphous La₆₉Hf₁₈Si₁₃ oxide", "family": "amorphous high-κ oxides", "design": {"base": "La", "second": "Si", "second_percent": 13, "third": "Hf", "third_percent": 18, "fourth": null, "fourth_percent": 0, "nitrogen": 0}, "nominal_atomic_percent": {"Hf": 6.78, "La": 25.99, "O": 62.34, "Si": 4.9}, "method": "One cell of this glass, which learned potentials quenched from the melt and DFT then relaxed. One cell's values scatter about the glass's. Springs kept the hot anions from pairing. So fast a quench leaves more disorder than a real glass has, and the composition may really crystallise or unmix. VASP then calculated the cells in r²SCAN+rVV10 at one k-point, without spin. A learned potential proposes how the ions follow a strain or a field, and directions in which it slides are pinned. That can leave one cell's modulus a fifth too high. The moduli are Voigt's averages, an upper bound. Neighbours are counted within 1.32 times the cation's usual distance to its three nearest anions, and their means are over the cations. The mean bond length averages each kind of bond's median. The formation energy is from the elements' crystals and molecules, with no correction. The electrons' responses are plain r²SCAN's. The spectrum is of independent electrons on a finer mesh, with the empty bands raised by HSE06's shift. Tauc's line is fitted where α is 30,000 to 200,000 per cm, and no gap is given where it ends well below the cells' lowest transitions. The index is at 633 nm, from ε∞ in a finite field, with that spectrum's dispersion.", "check_against_measurements": {"summary": "Against measurements on dense films and bulk glasses of oxides and oxynitrides, this method's mean error, and its root-mean-square error in a change, were: density 1% low and 5% (45 cases); Young's modulus 18% low and 21% (29 cases); index 1% high and 3% (34 cases); dielectric constant κ 3% low and 37% (76 cases); Tauc gap 13% low and 23% (31 cases, and 1 with no value). Over amorphous materials of all sorts, they were 1% high and 2% for 50 bond lengths, and 1% high and 13% for 53 coordination numbers. No formation energy or thermal conductivity was compared.", "properties": {"density": {"bar": "met", "least_change_taken_as_resolved": "12%"}, "Young's modulus": {"bar": "missed, with an error in a change of 21% (23% among films), against a bar of 11% and 64% for predicting no change", "least_change_taken_as_resolved": "26%"}, "refractive index": {"bar": "missed, with an error in a change of 4.1% among films, against a bar of 3.5% and 19% for predicting no change", "least_change_taken_as_resolved": "7%"}, "dielectric constant κ": {"bar": "missed, with an error in a change of 37% (45% among films), against a bar of 15% and 90% for predicting no change", "least_change_taken_as_resolved": "57%"}, "Tauc gap": {"bar": "missed, with an error in a change of 23%, against a bar of 9% and 39% for predicting no change", "least_change_taken_as_resolved": "26%"}, "mean bond length": {"bar": "missed, with an error in a change of 2.7% among films, against a bar of 2% and 22% for predicting no change", "least_change_taken_as_resolved": "4%"}, "mean coordination number": {"bar": "missed, with an error in a change of 13% (15% among films), against a bar of 10% and 69% for predicting no change", "least_change_taken_as_resolved": "17%"}}}, "known_limit": "In the comparison with measurements, five of nine films with much La or Zr had a calculated κ of 1.6 to 1.8 times the measured one, though two of LaLuO₃ had a third too little. So a rise in κ that comes from adding either may not be real.", "atoms_in_the_cell": {"Hf": 7, "La": 26, "O": 63, "Si": 5}, "density_g_per_cm3": 6.482, "youngs_modulus_gpa": 90.553, "mean_coordination": 6.368, "mean_bond_length_angstrom": 2.353, "formation_energy_ev_per_atom": -3.661, "bulk_modulus_gpa": 87.239, "shear_modulus_gpa": 34.12, "failures": [], "structure_from_the_learned_potential": {"cubic_cell_side_angstrom": 11.611, "positions_angstrom": {"Hf": [[6.418, 5.785, 10.444], [6.498, 8.874, 9.869], [0.138, 0.906, 10.011], [0.713, 9.691, 0.971], [10.492, 7.861, 5.403], [9.431, 4.87, 5.664], [9.374, 10.159, 10.334]], "La": [[1.251, 4.138, 7.312], [2.667, 6.73, 10.98], [0.658, 4.947, 3.098], [3.382, 8.037, 5.943], [0.184, 4.055, 11.08], [6.312, 0.578, 0.337], [6.432, 0.195, 7.662], [9.703, 6.577, 8.879], [7.279, 8.448, 6.663], [4.918, 11.06, 4.41], [10.141, 0.977, 1.538], [3.355, 2.474, 9.698], [0.0, 9.981, 7.69], [6.101, 6.057, 3.858], [3.73, 3.046, 4.835], [4.98, 8.875, 1.376], [8.628, 4.633, 1.596], [8.778, 8.882, 1.908], [9.148, 11.013, 4.873], [5.847, 3.9, 7.543], [7.334, 2.506, 4.512], [9.647, 2.151, 7.6], [1.404, 10.77, 4.139], [3.464, 10.236, 9.477], [2.417, 1.534, 1.743], [4.45, 4.198, 1.2]], "O": [[9.92, 6.604, 2.044], [7.869, 2.591, 0.224], [0.859, 6.127, 9.36], [10.379, 8.789, 9.293], [0.86, 2.663, 9.1], [5.592, 3.582, 3.11], [3.607, 8.806, 3.453], [6.52, 5.416, 0.767], [1.989, 10.943, 1.831], [0.675, 6.118, 0.819], [7.524, 2.035, 9.129], [5.591, 11.021, 2.139], [3.466, 6.834, 1.693], [4.337, 2.022, 0.336], [3.169, 10.289, 5.778], [2.004, 8.482, 8.406], [10.21, 2.984, 4.954], [7.763, 10.31, 9.077], [6.705, 7.914, 2.435], [5.576, 7.585, 5.475], [3.474, 3.285, 7.491], [10.724, 3.711, 1.626], [10.793, 8.363, 0.391], [6.873, 10.446, 5.616], [1.16, 3.089, 5.205], [11.218, 10.948, 11.275], [7.203, 7.06, 8.951], [11.367, 0.744, 5.801], [10.471, 4.489, 7.443], [11.473, 7.354, 7.318], [1.239, 8.297, 2.447], [2.408, 6.543, 4.111], [9.639, 9.395, 6.61], [5.386, 9.367, 8.186], [9.905, 2.566, 10.16], [8.489, 0.969, 3.204], [5.152, 7.425, 10.745], [9.134, 8.632, 4.181], [8.56, 11.154, 0.379], [7.977, 3.71, 6.556], [2.648, 3.733, 2.718], [10.978, 5.931, 4.804], [0.673, 1.784, 0.14], [3.209, 0.95, 3.888], [5.302, 4.712, 5.615], [10.269, 0.036, 8.909], [4.656, 0.661, 9.167], [1.609, 11.573, 9.159], [8.096, 8.637, 11.112], [0.253, 1.459, 3.328], [10.032, 5.87, 11.186], [5.077, 4.544, 9.825], [5.523, 1.633, 5.772], [0.463, 9.089, 5.389], [5.402, 10.148, 11.008], [2.296, 6.233, 7.188], [10.849, 10.456, 2.418], [2.258, 9.014, 11.356], [8.001, 4.491, 9.931], [8.31, 0.967, 6.335], [8.928, 6.683, 6.414], [2.548, 4.329, 11.198], [8.176, 4.844, 3.968]], "Si": [[8.289, 2.898, 10.293], [1.252, 7.08, 8.09], [11.554, 2.049, 4.806], [10.802, 6.782, 0.695], [2.624, 7.599, 2.906]]}}, "structure_relaxed_by_dft": {"cubic_cell_side_angstrom": 11.547, "positions_angstrom": {"Hf": [[6.458, 5.631, 10.485], [6.361, 8.594, 9.701], [0.227, 0.858, 9.996], [0.562, 9.639, 1.126], [10.368, 7.867, 5.281], [9.366, 4.903, 5.647], [9.226, 10.106, 10.095]], "La": [[1.228, 4.089, 7.219], [2.457, 6.843, 10.857], [0.671, 4.783, 3.157], [3.706, 7.698, 6.037], [0.336, 3.945, 11.108], [6.163, 0.555, 11.346], [6.522, 0.476, 7.474], [9.675, 6.523, 8.891], [7.344, 8.538, 6.593], [5.486, 10.333, 3.876], [9.919, 0.894, 1.514], [3.38, 2.566, 9.651], [0.054, 9.951, 7.603], [6.166, 6.254, 3.7], [3.767, 2.961, 4.799], [4.419, 9.037, 1.024], [8.657, 4.531, 1.558], [8.603, 8.834, 1.734], [9.434, 10.98, 4.766], [5.758, 4.289, 7.372], [7.384, 2.502, 4.482], [9.675, 2.211, 7.656], [1.801, 10.72, 4.444], [3.471, 10.216, 8.804], [2.929, 1.194, 1.72], [4.333, 4.333, 1.258]], "O": [[9.809, 6.549, 2.055], [7.908, 2.356, 0.433], [0.66, 5.995, 9.248], [10.335, 8.722, 9.207], [0.771, 2.662, 8.982], [5.465, 3.781, 3.314], [3.391, 8.816, 3.632], [6.551, 5.473, 0.96], [1.815, 10.837, 2.096], [0.694, 5.998, 0.909], [7.648, 1.837, 9.296], [4.965, 11.244, 1.625], [3.416, 6.855, 1.788], [4.483, 2.22, 0.226], [2.808, 9.886, 6.473], [1.934, 8.277, 8.749], [10.155, 3.03, 4.936], [7.566, 10.122, 8.857], [6.326, 8.616, 2.336], [5.735, 8.139, 4.998], [3.442, 3.371, 7.376], [10.731, 3.5, 1.681], [10.788, 8.233, 0.333], [6.852, 10.617, 5.612], [1.19, 3.034, 5.027], [11.123, 10.955, 11.303], [7.126, 6.71, 8.87], [11.373, 1.007, 6.218], [10.399, 4.527, 7.425], [11.527, 7.446, 7.119], [1.097, 8.159, 2.535], [2.364, 6.408, 4.176], [9.519, 9.377, 6.579], [5.248, 8.743, 7.954], [10.002, 2.363, 10.393], [8.246, 0.732, 3.178], [5.095, 7.22, 10.735], [8.876, 8.561, 4.14], [8.372, 10.968, 0.222], [7.913, 3.811, 6.575], [2.628, 3.481, 2.598], [10.918, 5.936, 4.755], [1.312, 1.715, 11.479], [3.593, 0.743, 4.062], [5.112, 5.565, 5.668], [10.202, 0.003, 8.872], [4.757, 0.726, 9.121], [1.548, 11.443, 8.959], [8.042, 8.406, 10.85], [11.466, 1.03, 3.628], [10.036, 5.723, 11.177], [5.209, 4.368, 9.767], [5.684, 2.2, 6.018], [0.032, 9.467, 5.139], [5.22, 9.965, 10.602], [2.334, 6.16, 7.268], [10.436, 10.269, 2.299], [2.207, 9.056, 11.503], [8.086, 4.308, 10.209], [8.421, 1.085, 6.226], [8.895, 6.718, 6.38], [2.639, 4.502, 11.028], [8.129, 4.858, 3.932]], "Si": [[8.385, 2.715, 10.459], [1.208, 7.007, 8.07], [11.447, 2.003, 4.913], [10.76, 6.683, 0.743], [2.511, 7.533, 3.021]]}}, "run_times": ["melt and quench on the learned potential PET-MAD-S 1.6 (with VASP's single points, to correct its pressure), 6 runs (98 to 101 atoms): 3,596 to 10,322 s each on 4 vCPUs (Intel Xeon).", "r²SCAN+rVV10 relaxation in VASP, 6 runs (98 to 101 atoms): 608 to 4,588 s each on 16 vCPUs (AMD EPYC).", "r²SCAN response to a field in VASP, 4 runs (98 to 101 atoms): 3,621 to 5,949 s each on 16 vCPUs (AMD EPYC).", "r²SCAN+rVV10 force constants in VASP, 4 runs (98 to 101 atoms): 943 to 1,895 s each on 16 vCPUs (AMD EPYC, Intel Xeon).", "r²SCAN+rVV10 elastic constants in VASP, 6 runs (98 to 101 atoms): 2,338 to 4,391 s each on 16 vCPUs (AMD EPYC).", "HSE06 levels in VASP, 4 runs (98 to 101 atoms): 601 to 1,338 s each on 16 vCPUs (AMD EPYC, Intel Xeon).", "r²SCAN optical spectrum in VASP, 4 runs (98 to 101 atoms): 1,525 to 1,912 s each on 16 vCPUs (AMD EPYC)."]}